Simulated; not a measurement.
{"formula": "Ba2RhOF6", "space_group": "Cc", "property": "electric field gradients and quadrupole couplings", "method": {"name": "r²SCAN", "program": "dft", "known_error": "In our tests on 74 crystals, none a known magnet or with a U, 83 quadrupole couplings lay typically 10% from the measured ones, but small ones can be far off, and in four salts with nearly degenerate d orbitals Fe's Mössbauer splittings were mostly 1.6 to 3 times too large."}, "notes": ["The gradients are for atoms at rest. Vzz is the tensor's principal value of largest size. A coupling is the size of eQVzz/h, for the isotope's tabulated quadrupole moment Q (Stone, IAEA, INDC(NDS)-0833, 2021). A site's number counts its element's sites in the structure's order.", "The gradients are those of the magnetic state, whose order, uneven filling of the orbitals or slight distortion can give a site a gradient or an asymmetry that the structure's symmetry forbids. Where it makes a site's atoms differ, the largest is given. An NQR line leaves out the hyperfine field of that order, which would split it.", "The remaining notes are on the crystal's structure and ground state.", "r²SCAN can choose the wrong magnetic order, or give one to a crystal that really has none."], "caution": "The crystal's structure or ground state is in some doubt; see the notes after the results.", "values": {"sites": {"Ba1": {"Vzz_1e21_V_per_m2": -8.68, "asymmetry": 0.76, "isotope": "137Ba", "quadrupole_coupling_size_MHz": 49.5, "highest_NQR_line_MHz": 27.0}, "Ba2": {"Vzz_1e21_V_per_m2": -10.6, "asymmetry": 0.73, "isotope": "137Ba", "quadrupole_coupling_size_MHz": 60.6, "highest_NQR_line_MHz": 32.9}, "Rh": {"Vzz_1e21_V_per_m2": 12.2, "asymmetry": 0.66}, "O": {"Vzz_1e21_V_per_m2": -7.94, "asymmetry": 0.42, "Vzz_axis": "at 70° to its shortest bond (to Rh)", "isotope": "17O", "quadrupole_coupling_size_MHz": 4.92, "highest_NQR_line_MHz": 1.43}, "F1": {"Vzz_1e21_V_per_m2": -1.1, "asymmetry": 0.28}, "F2": {"Vzz_1e21_V_per_m2": 15.9, "asymmetry": 0.1}, "F3": {"Vzz_1e21_V_per_m2": 15.0, "asymmetry": 0.05}, "F4": {"Vzz_1e21_V_per_m2": 14.2, "asymmetry": 0.11}, "F5": {"Vzz_1e21_V_per_m2": 1.59, "asymmetry": 0.54}, "F6": {"Vzz_1e21_V_per_m2": 17.0, "asymmetry": 0.12}}}, "structure": {"cell": {"a": 11.445, "b": 9.377, "c": 7.035, "beta": 125.48}, "sites": [["Ba", "4a", 0, 0.1208, 0], ["Ba", "4a", 0.2022, 0.3291, 0.6559], ["Rh", "4a", 0.3762, 0.003, 0.5402], ["O", "4a", 0.368, 0.0738, 0.783], ["F", "4a", 0.0026, 0.1479, 0.3754], ["F", "4a", 0.0635, 0.4082, 0.1753], ["F", "4a", 0.1863, 0.089, 0.8893], ["F", "4a", 0.2796, 0.185, 0.3779], ["F", "4a", 0.318, 0.4619, 0.0504], ["F", "4a", 0.4762, 0.1721, 0.2089]], "relaxed_in": "r²SCAN", "starting_structure": "a guess, made by putting other elements into another crystal's structure, and relaxing or resizing it with learned potentials"}, "ground_state": {"method": "r²SCAN", "program": "dft", "energy_above_hull_meV_per_atom": 3, "magnetic_order": "antiferromagnetic"}, "notes_on_the_results": {"notes": ["By Löwdin's projections, O's p orbital along the axis of Vzz holds 1.72 electrons, and the two across it 1.51 each on average. These counts move charge from anions to cations, so they compare only between sites with like neighbours, and to about 0.03 electron. In our tests such counts followed large changes of a gradient, but not always those of about 10%.", "The remaining notes are on the crystal's structure and ground state.", "In r²SCAN, a gap as narrow as this crystal's is often half the real one, or less."]}, "run_times": {"this_property": ["r²SCAN single point with electric field gradients (20 atoms, 140 k-points, spin-polarised): 1.8 min on 16 vCPUs (AMD EPYC).", "r²SCAN single point (20 atoms, 140 k-points, spin-polarised): 2.3 min on 16 vCPUs (AMD EPYC).", "Together these used 66 vCPU-minutes."]}}